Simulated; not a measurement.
{"material": "amorphous Si₄₆Ge₂₉Al₁₃B₁₂ oxide", "nominal_atomic_percent": {"Al": 4.52, "B": 4.17, "Ge": 10.09, "O": 65.22, "Si": 16.0}, "how_its_cells_were_made": "The learned potential PET-MAD-S 1.6 cooled 6 melts of about 100 atoms (starting temperature 3900 to 4500 K) at 110 to 120 K/ps, with its pressure corrected to DFT's, to 45% of their starting temperature, and then to 300 K in a few ps. VASP, in r²SCAN+rVV10 without spin, then relaxed each glass's atoms and volume at 0 K. Springs kept the hot anions from pairing. So fast a quench leaves more disorder than a real glass has, and the composition may really crystallise or unmix.", "cells": 6, "density": {"method": "The volume that VASP's r²SCAN+rVV10 gave after the learned potential's quench.", "known_error": "It was 4% from the measured density (root mean square) in 45 oxide glasses and dense films.", "g_per_cm3": 2.76}, "thermal_conductivity": {"method": "Calculated by the harmonic theory of Allen and Feldman, in r²SCAN+rVV10 without spin, by our plane-wave PAW DFT code. That relaxed each cell's atoms again at its volume, to 0.003 eV/Å, and found its force constants by perturbation theory, at 500 eV and Γ. They were interpolated to 4×4×4 wavevectors, with the long-ranged forces of the Born charges. A mode's diffusivity sums its couplings to the others by the heat flux, and we gave that sum's delta function a Gaussian's standard deviation of 1.4 to 1.5 meV, which is four spacings of the lower half of the modes. The modes have Bose–Einstein statistics, and the structure is frozen at every temperature. Anharmonicity, the long free paths of sound waves, any electrons' heat and a film's interfaces are left out.", "known_error": "It usually reads low, and it failed its check on films. For about 55 bulk oxide glasses at room temperature, it gave a median 0.8 of the measured value, and 0.65 to 1.1 for eight in ten. About a quarter of those were measured as diffusivities, which we multiplied by our own heat capacities. For 19 oxide and nitride films the median was 0.8 too, but that range was 0.5 to 1.6, and it predicted the changes between one laboratory's films no better than assuming none. In–Zn and In–Ga–Zn oxides read 0.45 to 0.75, and no oxide of Hf or Zr could be checked. Other temperatures are nearly unchecked, and the cold values can be much lower still, as Si₃N₄'s was at 100 K.", "numerical_tests": "In tests on three to fourteen oxide cells each, other k-points, a higher cutoff or HSE06 moved the value at 300 K by under 2%. Twice the atoms moved Al₂O₃'s by 2%, and SiO₂'s by −1 ± 8%. VASP's force constants, with our own sum, agreed within 3% in two cells.", "at_300_k_w_per_m_k": 0.721, "its_standard_error_over_the_cells": 0.02, "by_cell_at_300_k_w_per_m_k": {"1": 0.701, "2": 0.703, "3": 0.818, "4": 0.698, "5": 0.651, "6": 0.754}, "thermal_diffusivity_at_300_k_mm2_per_s": 0.403, "by_temperature_w_per_m_k": {"100 K": 0.408, "150 K": 0.537, "200 K": 0.62, "250 K": 0.678, "300 K": 0.721, "400 K": 0.78, "500 K": 0.817, "600 K": 0.841}}, "minimum_thermal_conductivity": {"method": "Cahill and Pohl's formula, for comparison, with the speeds of sound from Voigt's averages of VASP's r²SCAN+rVV10 elastic constants. For those a learned potential proposed how the ions follow a strain.", "known_error": "For about 75 oxides and nitrides, the value at 300 K was a median 1.0 times the measured one, and 0.7 to 1.6 for eight in ten. Such cells' Young's moduli average about a fifth under the measured ones, so the speeds are probably a tenth low.", "longitudinal_and_transverse_speeds_km_per_s": [4.9, 2.94], "at_300_k_w_per_m_k": 0.92, "at_high_temperature_w_per_m_k": 1.0}, "thermodynamics": {"method": "Our harmonic sums over the same r²SCAN+rVV10 modes of our DFT code, at constant volume.", "known_error": "They weren't checked against measurements. They leave out anharmonicity, expansion, the glass transition and the configurational entropy.", "heat_capacity_j_per_g_k": {"100 K": 0.254, "150 K": 0.382, "200 K": 0.488, "250 K": 0.576, "300 K": 0.649, "400 K": 0.759, "500 K": 0.834, "600 K": 0.884}, "vibrational_entropy_at_300_k_j_per_k_and_mole_of_atoms": 15.8, "zero_point_energy_mev_per_atom": 97.9}, "vibrations": {"method": "Our sums over the same harmonic r²SCAN+rVV10 modes and Allen–Feldman diffusivities of our DFT code, with the cells pooled. A participation ratio is 1 where all atoms share a mode's energy equally.", "known_error": "They weren't checked against measurements. In four cells of various glasses, VASP's wavenumbers agreed within about 5 cm⁻¹ (root mean square). So small a cell describes the lowest band poorly, and overstates a localised mode's participation ratio.", "columns": ["per cent of the modes", "their mean diffusivity in mm²/s", "per cent of the conductivity at 300 K", "their mean participation ratio at Γ", "per cent of the infrared intensity at Γ, by the Born charges of every cell"], "by_wavenumber_per_cm": {"0 to 100": [7.6, 0.781, 23.4, 0.43, 0.1], "100 to 200": [13.5, 0.604, 31.1, 0.44, 1.0], "200 to 300": [13.6, 0.431, 20.8, 0.43, 3.1], "300 to 400": [12.0, 0.29, 11.1, 0.41, 5.1], "400 to 500": [9.1, 0.21, 5.3, 0.36, 6.2], "500 to 600": [6.4, 0.173, 2.6, 0.27, 4.0], "600 to 700": [7.7, 0.152, 2.2, 0.21, 6.2], "700 to 800": [6.0, 0.133, 1.2, 0.2, 5.6], "800 to 900": [4.7, 0.082, 0.5, 0.1, 8.2], "900 to 1000": [4.8, 0.11, 0.5, 0.09, 14.7], "1000 to 1100": [6.1, 0.18, 0.7, 0.15, 20.2], "1100 to 1200": [5.3, 0.2, 0.5, 0.13, 12.4], "1200 to 1300": [1.4, 0.113, 0.1, 0.05, 4.1], "1300 to 1400": [0.9, 0.092, 0.0, 0.03, 4.1], "1400 to 1500": [0.9, 0.081, 0.0, 0.02, 4.4], "1500 to 1600": [0.1, 0.031, 0.0, 0.02, 0.6]}}, "dielectric_response": {"method": "Perturbation theory in r²SCAN+rVV10 by our DFT code, on a shifted 2×2×2 mesh, with the ions' part from the harmonic modes at Γ. One soft mode can dominate that part in a cell, so these are medians over every cell.", "known_error": "These weren't themselves checked against measurements. In 356 oxide cells both constants were a median 2% above those of a method in VASP, whose static constant erred by about 25% against measured oxides. That one was 1.6 to 1.8 times too high for five of nine films with much La or Zr, and only 0.4 to 0.6 of the four highest measured constants, those of Nb₂O₅, SrTa₂O₆, LaLuO₃ and a bismuth borate.", "electronic_dielectric_constant": 2.38, "static_dielectric_constant": 5.02, "mean_born_charges_e": {"Al": 2.71, "B": 2.25, "Ge": 3.24, "O": -1.63, "Si": 3.27}}, "run_times": ["r²SCAN+rVV10 relaxation, perturbation theory with a field and Allen–Feldman sums in our DFT code, 6 runs (98 to 103 atoms): 413 to 550 s each on 16 vCPUs (AMD EPYC)."]}